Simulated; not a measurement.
{"formula": "C6H8ClNO2", "space_group": "P-1", "property": "effective masses", "method": {"name": "r²SCAN+rVV10 without spin–orbit coupling or phonons, as the bare bands' conductivity masses, averaged over each edge's carriers at 300 K", "program": "The DFT code and BoltzTraP2 26.3.1", "known_error": "We have no test on crystals of molecules or on bands as narrow as its electrons', whose masses depend strongly on the functional, and whose real carriers often hop as small polarons."}, "notes": ["A carrier's mass is the harmonic mean over directions.", "The distance to the next band is the least at one k-point, among the states within 0.1 eV of the edge.", "Coordinates of k are in the reciprocal axes of the conventional cell.", "The remaining notes are on the crystal's structure and ground state.", "In a crystal of molecules, the gap in r²SCAN+rVV10 was typically 35 to 45% narrower than by G₀W₀ in our tests."], "values": {"electron_mass_mₑ": 6.3, "electron_masses_by_direction_mₑ": {"at 19° from [110]": 3.9, "at 18° from [1−1−1]": 7.2, "at 17° from [1−11]": 12}, "electron_density_of_states_mass_mₑ": 7.3, "effective_density_of_conduction_states_at_300_K_per_cm3": 5e+20, "conduction_bottom_at": "near k = (0.48, −0.34, 0.37)", "distance_to_the_next_conduction_band_eV": 0.05, "hole_mass_mₑ": 2.6, "hole_masses_by_direction_mₑ": {"at 22° from [110]": 1.4, "at 19° from [1−10]": 2.7, "at 3° from the normal to the ab plane": 12}, "hole_density_of_states_mass_mₑ": 3.0, "effective_density_of_valence_states_at_300_K_per_cm3": 1.3e+20, "valence_top_at": "zone-boundary point k = (0, 0.5, 0.5)", "distance_to_the_next_valence_band_eV": 0.45}, "structure": {"cell": {"a": 6.612, "b": 7.001, "c": 7.927, "alpha": 74.26, "beta": 68.51, "gamma": 85.46}, "sites": [["C", "2i", 0.2028, 0.3814, 0.3431], ["C", "2i", 0.2258, 0.2792, 0.1941], ["C", "2i", 0.2292, 0.9732, 0.1196], ["C", "2i", 0.2493, 0.3826, 0.0102], ["C", "2i", 0.2526, 0.0703, 0.9372], ["C", "2i", 0.2635, 0.2765, 0.8813], ["H", "2i", 0.0571, 0.4716, 0.3598], ["H", "2i", 0.2065, 0.0071, 0.3742], ["H", "2i", 0.2182, 0.8141, 0.1756], ["H", "2i", 0.2627, 0.986, 0.8383], ["H", "2i", 0.2731, 0.6404, 0.836], ["H", "2i", 0.2813, 0.3562, 0.7386], ["H", "2i", 0.3277, 0.2101, 0.5123], ["H", "2i", 0.342, 0.4834, 0.2964], ["O", "2i", 0.1795, 0.2447, 0.5158], ["O", "2i", 0.2556, 0.581, 0.9708], ["N", "2i", 0.2179, 0.0812, 0.2393], ["Cl", "2i", 0.3257, 0.7609, 0.5666]], "relaxed_in": "r²SCAN+rVV10", "starting_structure": "a measured one from the Crystallography Open Database"}, "ground_state": {"method": "r²SCAN+rVV10", "program": "dft", "energy_above_hull_meV_per_atom": 207, "magnetic_order": "none"}, "notes_on_the_results": {"notes": ["The remaining notes are on the crystal's structure and ground state.", "Its volume ends 6% smaller than in the measured structure from which it began. The calculation leaves out thermal and zero-point expansion."]}, "run_times": {"this_property": ["r²SCAN+rVV10 single point with band energies, 5 runs (36 atoms, 36 k-points): from 5 s (bands at 1 k-point) to 19 s (bands at 320 k-points) on 16 vCPUs, summing to 69 s.", "BoltzTraP2, band interpolation and Boltzmann transport (36 atoms, 4 bands, 354 irreducible k-points): 4 s on 4 vCPUs (AMD EPYC).", "Together these used 19 vCPU-minutes."]}}